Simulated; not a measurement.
{"formula": "MoNiPt2", "space_group": "I4/mmm", "property": "optical response and colour of a metal", "method": {"name": "r²SCAN", "program": "dft", "known_error": "In our tests on 21 metals, its reflectance near 633 nm missed the measured one by 4 percentage points in the median, but by 19 to 28 in copper, TiN and AuAl₂, and in an earlier test by 38 in VN."}, "notes": ["The spectrum is that of independent particles, without local fields or spin–orbit coupling. The free electrons' damping isn't calculated, but taken as 0.1 eV. The transitions between bands are smeared by 0.1 eV, and their lifetimes, which would smooth peaks and dips, are left out.", "A reflectance is a flat surface's at normal incidence, and the colour is that of its mirror reflection in daylight. They and ε are means over polarisations. The film is free-standing and has that mean ε, and the sunlight is AM1.5G. The sphere is far smaller than the wavelength, and a value for a range is a mean over photon energy.", "These are the figures of the magnetic order that is given, and can change much with that order. The plasma energy and colour can be far off if the moments are false.", "The lowest plasmon is taken as the first energy at which ε₁ rises through zero with an ε₂ under 2, or under 5 if that zero is sharp."], "caution": "The crystal's structure or ground state is in some doubt; see the notes after the results.", "values": {"unscreened_plasma_energy_of_free_electrons_eV": 4.76, "least_unscreened_plasma_energy_over_polarisations_eV": 3.76, "polarisation_of_plasmon_and_onset": "across c", "lowest_plasmon_eV": null, "interband_onset_eV": null, "reflectance_percent": {"450 nm": 70, "550 nm": 63, "633 nm": 61, "650 nm": 61}, "permittivity_at_633_nm": {"ε1": 12, "ε2": 37}, "interband_ε2": {"0.5 eV": 56, "0.75 eV": 49, "1 eV": 42, "1.25 eV": 38, "1.5 eV": 36, "2 eV": 36, "3 eV": 28, "5 eV": 7.9}, "colour_CIELAB": {"L*": 83, "a*": -1, "b*": -6, "C*": 6}, "sunlight_absorbed_by_an_opaque_piece_percent": 36, "daylight_through_a_10_nm_film_percent": 9, "width_of_hyperbolic_range_eV": 0.0, "absorption_of_a_small_sphere_in_water_um2_per_um3": {"400 to 700 nm": 6.3, "700 to 1350 nm": 3.0}, "mean_interband_ε2_from_800_to_2500_nm": 43}, "structure": {"cell": {"a": 3.798, "c": 7.789}, "sites": [["Mo", "2a", 0, 0, 0], ["Ni", "2b", 0, 0, 0.5], ["Pt", "4d", 0, 0.5, 0.25]], "relaxed_in": "r²SCAN", "starting_structure": "a calculated one from the Alexandria database"}, "ground_state": {"method": "r²SCAN", "program": "dft", "energy_above_hull_meV_per_atom": 35, "magnetic_order": "ferromagnetic"}, "notes_on_the_results": {"notes": ["The free electrons' plasma energy is 4.76 eV (5.2 across c and 3.8 along c). The plasmon is given for light polarised across c, where the crystal conducts best. That polarisation's ε₁ first rises through zero at 1.19 eV, but with an ε₂ of 42 that is too damped to count as a plasmon. That polarisation has no plasmon up to 24 eV.", "Up to 8 eV, the mean ε₂ of the transitions between bands has a local peak of 50 at 2.4 eV. For light polarised across c, the ε₂ of the transitions between bands is already over 1 at 0.3 eV, the lowest energy that is looked at, so no onset is given.", "The absorption of a small sphere of it in water has no strong, clear peak between 0.5 and 5 eV, but rises to 66 μm² per μm³ by 5 eV. The sphere's plasmon needs ε₁ near −3.5 and a small ε₂.", "From 0.65 eV to 1.18 eV, ε₁ is negative for one polarisation and positive for another, and that is the widest of several such stretches. But to count as hyperbolic it has to be larger in size than ε₂ in both, and no such range is 0.05 eV wide. Within that stretch it comes nearest at 0.72 eV, where ε is −15 + 73i across c and 10 + 24i along c.", "The remaining notes are on the crystal's structure and ground state.", "DFT often gives a metal weak moments that the real one lacks, so this one's may not be real."]}, "run_times": {"this_property": ["r²SCAN single point with independent-particle optics (4 atoms, 3,888 k-points, 972-point k-mesh for the optics, 75 bands, k·p interpolation between the k-points, spin-polarised): 61 s on 4 vCPUs (AMD EPYC)."]}}